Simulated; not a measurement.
{"formula": "NH4AuBr3", "space_group": "Pmc2_1", "property": "band gap", "method": {"name": "HSE06, without phonons or spin–orbit coupling, but for the values that name the coupling", "program": "dft", "known_error": "In our tests HSE06 closed several narrow gaps, of up to 0.3 eV, and an optical one of 0.75 eV. A zero can also be false where the real crystal has a lower symmetry."}, "notes": ["The calculation keeps the crystal's symmetry, so it could miss a gap that needs orbitals or charges to order, or atoms to pair."], "caution": "The crystal's structure or ground state is in some doubt; see the notes after the results.", "structure": {"cell": {"a": 5.304, "b": 8.224, "c": 7.266}, "sites": [["N", "2a", 0, 0.2124, 0], ["H", "2a", 0, 0.0899, 0.026], ["H", "2a", 0, 0.2288, 0.86], ["H", "4c", 0.1589, 0.2647, 0.0565], ["Au", "2b", 0.5, 0.2487, 0.4841], ["Br", "2a", 0, 0.2443, 0.4925], ["Br", "2b", 0.5, 0.0706, 0.7555], ["Br", "2b", 0.5, 0.418, 0.2025]], "relaxed_in": "r²SCAN+rVV10", "starting_structure": "a calculated one from the Alexandria database"}, "values": {"band_gap_eV": 0.0, "band_gap_with_spin_orbit_eV": 0.0}, "ground_state": {"method": "r²SCAN+rVV10", "program": "dft", "energy_above_hull_meV_per_atom": 0, "band_gap_eV": 0.0, "band_gap_with_spin_orbit_eV": 0.0, "magnetic_order": "none"}, "notes_on_the_results": {"notes": ["When HSE06 is made self-consistent with spin–orbit coupling, there is still no gap.", "The remaining notes are on the crystal's structure and ground state.", "The crystal's relaxation moved far from the starting structure.", "The crystal's relaxation began in space group P2_1 with 18 atoms in the primitive cell, and ended within 0.03 Å of the higher symmetry of space group Pmc2_1.", "In our runs, under 1% of the halogen-rich crystals that began from a measured structure were metals without moments. So the real crystal may distort, split its valences or take moments, and have a gap, though HSE06 seldom opened one in such a metal's own structure."]}, "run_times": {"this_property": ["HSE06 single point with band energies (18 atoms, 54 k-points, bands at 9 k-points): 43 s on 16 vCPUs (Intel Xeon).", "r²SCAN+SOC single point with band energies (18 atoms, 90 k-points, with a search for the band edges over many further k-points): 68 s on 16 vCPUs (Intel Xeon).", "HSE06+SOC single point with band energies (18 atoms, 54 k-points, bands at 3 k-points): 3.4 min on 32 vCPUs (Intel Xeon).", "r²SCAN single point (18 atoms, 36 k-points): 18 s on 4 vCPUs (Intel Xeon).", "r²SCAN single point (18 atoms, 280 k-points): 29 s on 16 vCPUs (Intel Xeon).", "r²SCAN single point with band energies (18 atoms, 144 k-points, bands at 217 k-points): 15 s on 16 vCPUs (AMD EPYC).", "Together these used 2.5 vCPU-hours."]}}